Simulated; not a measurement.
{"what": "The least recoil energy that knocks Si(OH) off a surface, as in sputtering and in the ion step of plasma atomic layer etching", "surface": "β-Si₃N₄(0001) with 6.0 OH and 6.0 NH per nm²", "kick": "It's given to the group Si(OH), led by its Si, along the outward normal. All its atoms get the same velocity, whereas a real collision usually hits one. Of a recoil of the Si alone, only 62% would be the motion of the group as a whole, so its threshold could be quite different.", "series": "Other records change the material, its ending, the modifier, its coverage, the kicked atoms or the angle.", "method": "Born–Oppenheimer molecular dynamics in plane-wave PAW DFT, with r²SCAN in VASP, a cutoff of 400 eV and no dipole correction. It has Γ alone, Gaussian smearing of 0.08 eV, whose free energy it follows, and the PAW files H, N, O and Si.", "search": "The kicked atoms are given one common velocity, and the rest start still, at 0 K. Velocity Verlet moves them on VASP's forces, with no thermostat and a time step that keeps each move under about 0.1 Å. As bonds stretch, the electrons are solved again from spin-polarised starts, and a lower state is taken. A trial near the threshold then goes back to about where that state became the lower. The energy that it still gains is added to the outward motion of the kicked atoms and their ligands. A trial ends once the leading atom has turned back, or has come clear, with whatever it carries, by 2.5 Å more than the covalent radii's sum and at least 4 Å, or by 0.8 Å less once it's over the whole slab and pulled by under 0.2 eV/Å. One that does neither in 1.6 ps or 700 steps, or that nears the slab's next image, counts as not leaving. One that is clear counts as leaving if it has energy to spare. That is its kinetic energy along the normal, less the binding that remains and the numerical drift of the total energy, of which a hot molecule, or one with atoms that weren't kicked, is charged only its rise's share. The binding comes from the slab and the fragment calculated apart, each neutral and as it stands. Kicks are tried until one that takes it off and one that doesn't lie within 6%. That assumes that a stronger kick never does less, which can fail where the atom runs into others or can take them with it. Where that seemed likely, a weaker kick was tried too.", "limits": "This is one site and one direction, and counts only the first flight. What leaves is taken to be neutral, and the electrons stay in their lowest state that was found. Their total spin is free to change, which a real flight may be too quick for, and would then cost more. There are no vibrations, which would spread the threshold, and no spin–orbit coupling, which would lower it for a heavy open-shell atom. It isn't the ion energy at which sputtering begins, since an ion passes on only part of its energy, and that has to be turned outwards.", "check_against_measurements": "Three thresholds in r²SCAN were checked against electron-beam damage. A threshold's largest part is the energy to free an atom, which was checked by 24 elements' cohesive energies, without zero-point or spin–orbit terms. In r²SCAN those are a mean of 0.36 eV (6%) off, and the differences between elements 0.51 eV (25%), of which 94% have the right sign. The three thresholds meet the marks that were set beforehand, and those differences miss theirs, of 20%. Neither check has a surface of this sort, so it's unchecked.", "slab": "H₃₆N₆₀O₉Si₄₅, over 150 Å². The slab was cut from the bulk crystal, with five atomic planes. Its lowest layers are held at the bulk's places, and their cut bonds are capped with H. Its top was annealed with the learned potential PET-MAD-S 1.6, and r²SCAN+rVV10 then chose among several forms. The crystal's own narrow channels run straight through the slab, to its held back. Its lowest empty level lies at its back. A search found a rearranged form of the unmodified surface that r²SCAN+rVV10 puts 5.17 eV a cell lower, which wasn't used. Its lattice is r²SCAN+rVV10's, from our DFT code. Its free atoms were relaxed in r²SCAN in VASP, to a largest force of 0.03 eV/Å.", "threshold_in_r²SCAN": {"eV": 21.3, "between_eV": [20.94, 22.09], "found": "where the spare energy vanishes, by interpolation", "the_Si_leaves_just_above_it_as": "Si(OH)", "ratio_to_the_frozen_removal_energy": 1.62, "note": "After a kick of 20.94 eV, Si(OH) comes clear, but too slowly along the normal to get away. It then still has 2.0 eV of sideways motion, and wasn't followed further, so it might bounce off, and a kick under this threshold remove it in the end."}, "the_kicked_atoms": {"about": "In r²SCAN, before the kick. Bonds are judged by distance, up to 1.25 times the covalent radii's sum, but none is counted between a compound's cations, and only one for an H on a non-metal. Bader's charges scatter by about 0.1 e between like atoms.", "kicked_mass_Da": 45.1, "depth_of_the_Si_under_the_highest_atom_Å": 1.31, "bonds_to_the_rest_Å": {"Si–N": [1.72, 1.72, 1.74]}, "bonds_within_the_group_Å": {"Si–O": [1.63], "O–H": [0.97]}, "Bader_charges_e": {"the_kicked_Si": 3.11, "the_whole_group": 2.29, "mean_of_the_atoms_that_hold_it": {"N": -2.2}}, "the_slab's_gap_on_these_k_points_eV": 5.01}, "frozen_removal_energy": {"about": "The energy to take the kicked atoms far away with every atom frozen, theirs and the slab's, as single points on the r²SCAN structure. The slab and the free atoms are each neutral, and each the lowest that a few starting spins led to. The other methods start from r²SCAN's electronic states, and only rVV10 has long-range dispersion. Nothing relaxes, so it's more than a desorption energy.", "eV": {"r²SCAN": 13.15, "r²SCAN+rVV10": 13.43, "PBEsol": 13.36, "RPBE": 11.74, "HSE06": 13.32}, "the_methods": "agree that it costs energy", "spread_eV": 1.69, "spread_%_of_r²SCAN's": 12.8, "moments_in_r²SCAN_μB": {"free Si(OH)": 1, "the slab that is left": 3.0}}, "trials_in_r²SCAN": [{"kick_eV": 18.71, "outcome": "the Si turned back", "after_fs": 127, "steps_calculated": 119, "highest_rise_of_the_group's_centre_Å": 2.69, "drift_of_the_total_energy_%_of_the_kick": 1.4}, {"kick_eV": 20.94, "outcome": "Si(OH) comes clear, but would fall back", "after_fs": 208, "steps_calculated": 163, "highest_rise_of_the_group's_centre_Å": 4.41, "kinetic_energy_along_the_normal_eV": 0.0, "binding_that_remains_eV": 0.62, "spare_eV": -0.71, "gained_by_changes_of_spin_state_eV": 0.06, "drift_of_the_total_energy_%_of_the_kick": 1.6}, {"kick_eV": 22.09, "outcome": "Si(OH) leaves", "after_fs": 101, "steps_calculated": 89, "highest_rise_of_the_group's_centre_Å": 4.96, "kinetic_energy_along_the_normal_eV": 2.36, "binding_that_remains_eV": 0.43, "spare_eV": 1.77, "gained_by_changes_of_spin_state_eV": 0.06, "drift_of_the_total_energy_%_of_the_kick": 1.1}, {"kick_eV": 23.39, "outcome": "Si(OH) leaves", "after_fs": 82, "steps_calculated": 89, "highest_rise_of_the_group's_centre_Å": 4.97, "kinetic_energy_along_the_normal_eV": 4.99, "binding_that_remains_eV": 0.36, "spare_eV": 4.46, "gained_by_changes_of_spin_state_eV": 0.04, "drift_of_the_total_energy_%_of_the_kick": 1.2}], "the_slowest_flight_that_left": {"about": "In r²SCAN, after the kick of 22.09 eV. The rise, the kinetic energy and the pull are along the normal, for the centre of mass of the kicked atoms with any ligands that hung on them, less any that have broken away. Their moment is that within the PAW spheres, which hold only part of it.", "columns": ["fs", "rise_Å", "kinetic_energy_eV", "the_cell's_potential_energy_eV", "pull_back_eV_per_Å", "moment_μB"], "rows": [[5.58, 0.53, 19.72, 2.3, 7.34, 0.0], [11.2, 1.02, 15.58, 5.81, 9.08, 0.0], [17.85, 1.52, 11.1, 9.29, 8.47, 0.0], [26.11, 2.04, 7.51, 11.92, 5.44, 0.28], [35.83, 2.54, 5.31, 13.96, 3.63, 0.23], [47.36, 3.05, 4.04, 14.94, 1.53, 0.01], [59.42, 3.53, 3.43, 14.97, 1.0, 0.01], [72.65, 4.02, 2.94, 15.28, 1.06, 0.02], [87.98, 4.54, 2.49, 15.19, 0.52, 0.16]], "hardest_pull_eV_per_Å": 9.16, "at_a_rise_of_Å": 1.17, "as_Si(OH)_comes_clear": {"angle_from_the_normal_deg": 39, "kinetic_energy_of_its_sideways_motion_eV": 1.57, "kinetic_energy_of_its_rotation_and_vibration_eV": 0.18, "kinetic_energy_of_the_slab_eV": 3.37, "largest_move_of_an_atom_of_the_slab_Å": 1.26}}, "tests_of_the_method": {"The frozen removal energy in r²SCAN on a shifted 2×2 mesh": {"eV": 13.14, "difference_eV": 0.0, "difference_%": 0.0}}, "structure": {"about": "In Å, with atoms counted from 0.", "cell": [[13.158, 0.0, 0.0], [-6.579, 11.395, 0.0], [0.0, 0.0, 22.3]], "symbols": ["Si", "Si", "Si", "Si", "Si", "Si", "Si", "Si", "Si", "N", "N", "N", "N", "N", "N", "N", "N", "N", "N", "N", "N", "Si", "Si", "Si", "Si", "Si", "Si", "Si", "Si", "Si", "N", "N", "N", "N", "N", "N", "N", "N", "N", "N", "N", "N", "Si", "Si", "Si", "Si", "Si", "Si", "Si", "Si", "Si", "N", "N", "N", "N", "N", "N", "N", "N", "N", "N", "N", "N", "Si", "Si", "Si", "Si", "Si", "Si", "Si", "Si", "Si", "N", "N", "N", "N", "N", "N", "N", "N", "N", "N", "N", "N", "Si", "Si", "Si", "Si", "Si", "Si", "Si", "Si", "Si", "N", "N", "N", "N", "N", "N", "N", "N", "N", "N", "N", "N", "H", "H", "H", "H", "H", "H", "H", "H", "H", "H", "H", "H", "H", "H", "H", "H", "H", "H", "H", "H", "H", "H", "H", "H", "H", "H", "H", "O", "O", "O", "H", "H", "H", "O", "O", "O", "H", "H", "H", "O", "O", "O", "H", "H", "H"], "positions": [[1.52, 2.207, 3.197], [1.52, 9.804, 3.197], [8.099, 6.006, 3.197], [3.908, 4.011, 3.197], [10.487, 0.212, 3.197], [-2.672, 7.809, 3.197], [1.152, 5.177, 3.197], [7.731, 1.378, 3.197], [7.731, 8.975, 3.197], [2.193, 3.798, 3.197], [8.772, 0.0, 3.197], [-4.386, 7.597, 3.197], [-0.203, 9.989, 3.197], [6.376, 6.19, 3.197], [-0.203, 2.392, 3.197], [4.609, 2.426, 3.197], [4.609, 10.023, 3.197], [-1.97, 6.225, 3.197], [-4.406, 10.375, 3.197], [2.173, 6.577, 3.197], [8.752, 2.779, 3.197], [5.059, 1.591, 4.649], [5.059, 9.188, 4.649], [-1.52, 5.39, 4.649], [-3.908, 11.183, 4.649], [2.672, 7.384, 4.649], [9.251, 3.586, 4.649], [-1.152, 10.017, 4.649], [5.427, 6.218, 4.649], [-1.152, 2.42, 4.649], [4.386, 0.0, 4.649], [4.386, 7.597, 4.649], [-2.193, 3.798, 4.649], [0.203, 5.205, 4.649], [6.782, 1.406, 4.649], [6.782, 9.003, 4.649], [1.97, 1.372, 4.649], [1.97, 8.969, 4.649], [8.549, 5.171, 4.649], [4.406, 4.818, 4.649], [10.985, 1.02, 4.649], [-2.173, 8.617, 4.649], [1.505, 2.21, 6.096], [1.505, 9.806, 6.096], [8.083, 6.008, 6.096], [3.913, 3.997, 6.096], [10.493, 0.198, 6.096], [-2.666, 7.796, 6.096], [1.161, 5.189, 6.096], [7.74, 1.391, 6.096], [7.74, 8.988, 6.097], [2.193, 3.798, 6.119], [8.772, 0.0, 6.119], [-4.386, 7.597, 6.119], [-0.222, 9.993, 6.1], [6.357, 6.194, 6.1], [-0.222, 2.396, 6.101], [4.615, 2.409, 6.1], [4.615, 10.005, 6.1], [-1.964, 6.207, 6.1], [-4.394, 10.39, 6.101], [2.185, 6.591, 6.1], [8.764, 2.793, 6.1], [5.079, 1.588, 7.563], [5.079, 9.184, 7.564], [-1.5, 5.386, 7.564], [-3.914, 11.203, 7.564], [2.665, 7.404, 7.563], [9.243, 3.606, 7.563], [-1.165, 10.002, 7.563], [5.414, 6.203, 7.563], [-1.165, 2.405, 7.564], [4.386, 0.001, 7.667], [4.386, 7.597, 7.667], [-2.193, 3.799, 7.667], [0.22, 5.227, 7.549], [6.8, 1.429, 7.549], [6.8, 9.026, 7.549], [1.942, 1.377, 7.549], [1.942, 8.973, 7.549], [8.521, 5.175, 7.549], [4.416, 4.792, 7.549], [10.995, 0.994, 7.549], [-2.163, 8.591, 7.549], [1.536, 2.218, 9.015], [1.536, 9.814, 9.016], [8.115, 6.017, 9.015], [3.89, 4.021, 9.015], [10.469, 0.222, 9.015], [-2.689, 7.819, 9.016], [1.152, 5.158, 9.015], [7.732, 1.36, 9.015], [7.732, 8.957, 9.015], [2.193, 3.799, 9.142], [8.772, 0.0, 9.142], [-4.386, 7.598, 9.142], [-0.168, 10.012, 8.971], [6.411, 6.213, 8.97], [-0.168, 2.415, 8.971], [4.571, 2.446, 8.97], [4.571, 10.043, 8.971], [-2.007, 6.245, 8.971], [-4.404, 10.334, 8.971], [2.175, 6.535, 8.971], [8.754, 2.737, 8.971], [4.546, 1.866, 2.36], [4.546, 9.463, 2.36], [-2.033, 5.664, 2.36], [-3.89, 10.602, 2.359], [2.69, 6.803, 2.359], [9.268, 3.005, 2.359], [-0.657, 10.323, 2.36], [5.922, 6.525, 2.36], [-0.657, 2.727, 2.36], [1.971, 1.461, 2.0], [1.971, 9.058, 2.0], [8.55, 5.26, 2.0], [4.328, 4.775, 2.0], [10.907, 0.976, 2.0], [-2.251, 8.573, 2.0], [0.28, 5.159, 2.0], [6.859, 1.361, 2.0], [6.859, 8.958, 2.0], [4.103, 1.824, 9.635], [4.104, 9.421, 9.635], [-2.474, 5.623, 9.636], [-3.632, 10.24, 9.635], [2.948, 6.44, 9.634], [9.527, 2.643, 9.635], [-0.473, 10.729, 9.635], [6.107, 6.93, 9.635], [-0.473, 3.131, 9.635], [2.062, 1.391, 10.322], [2.061, 8.987, 10.322], [8.641, 5.19, 10.321], [1.872, 0.439, 10.256], [1.872, 8.035, 10.256], [8.452, 4.237, 10.257], [4.344, 4.89, 10.321], [10.923, 1.092, 10.321], [-2.236, 8.689, 10.322], [5.264, 5.203, 10.254], [11.843, 1.403, 10.255], [-1.316, 9.001, 10.256], [0.173, 5.116, 10.322], [6.751, 1.319, 10.32], [6.752, 8.915, 10.321], [-0.557, 5.757, 10.256], [6.02, 1.958, 10.25], [6.022, 9.555, 10.254]], "held_atoms": [0, 1, 2, 3, 4, 5, 6, 7, 8, 9, 10, 11, 12, 13, 14, 15, 16, 17, 18, 19, 20, 21, 22, 23, 24, 25, 26, 27, 28, 29, 30, 31, 32, 33, 34, 35, 36, 37, 38, 39, 40, 41, 105, 106, 107, 108, 109, 110, 111, 112, 113, 114, 115, 116, 117, 118, 119, 120, 121, 122], "kicked_atoms": [84, 132, 135], "direction_of_the_kick": [0, 0, 1], "moves_of_over_0.2_Å_by_the_end_of_the_trial_at_22.09_eV": {"N 78": [-0.02, -0.15, -0.19], "Si 84": [-0.61, 1.6, 4.86], "Si 87": [0.06, -0.05, 0.28], "Si 90": [-0.01, 0.08, 0.29], "N 93": [0.04, 0.14, 0.64], "N 98": [-0.2, -0.08, 0.12], "N 99": [-0.28, -0.14, 0.06], "N 103": [0.01, 0.12, 0.17], "H 123": [-0.57, -0.14, -0.34], "H 126": [-0.14, 0.14, 0.05], "H 131": [1.08, -0.61, -0.23], "O 132": [-0.95, 2.0, 5.1], "H 135": [-0.01, 3.5, 5.45], "O 138": [0.53, -0.31, 0.23], "O 139": [-0.15, -0.25, 0.25], "H 141": [0.36, -0.1, -0.08], "H 142": [-0.24, -0.02, 0.12], "O 144": [-0.11, 0.22, 0.24], "H 147": [-0.08, 0.21, 0.05], "H 148": [-0.16, -0.2, -0.11]}}, "run_times": ["r²SCAN relaxation in VASP (150 atoms): 2,514 s on 32 vCPUs (AMD EPYC).", "single point in VASP (r²SCAN), 7 runs (147 to 150 atoms): 70 to 931 s each on 32 vCPUs (AMD EPYC, Intel Xeon).", "single points of a free atom or molecule in VASP, in several spin states (r²SCAN), 4 runs (3 atoms): 32 to 62 s each on 16 vCPUs (AMD EPYC, Intel Xeon).", "a leg of a r²SCAN trajectory in VASP, 12 runs (150 atoms): 2,481 to 4,790 s each on 32 vCPUs (AMD EPYC, Intel Xeon).", "single points in VASP (r²SCAN, r²SCAN+rVV10, PBEsol, RPBE), 2 runs (147 to 150 atoms): 112 to 304 s each on 32 vCPUs (AMD EPYC, Intel Xeon).", "single points of a free atom or molecule in VASP, in several spin states (r²SCAN, r²SCAN+rVV10, PBEsol, RPBE) (3 atoms): 71 s on 16 vCPUs (AMD EPYC).", "r²SCAN single point in VASP, with Bader's charges by critic2 (150 atoms): 269 s on 32 vCPUs (AMD EPYC).", "single points in VASP (r²SCAN, HSE06), 2 runs (147 to 150 atoms): 563 to 2,014 s each on 32 vCPUs (AMD EPYC).", "single points of a free atom or molecule in VASP, in several spin states (r²SCAN, HSE06) (3 atoms): 52 s on 16 vCPUs (AMD EPYC)."]}